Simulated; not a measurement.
{"formula": "Ag4ZnGa2", "space_group": "Immm", "property": "orbital make-up of the electronic states", "method": {"name": "r²SCAN, with Löwdin's projections of the states", "program": "our DFT code", "known_error": "In our tests on 61 crystals, our DFT code and VASP agreed within 0.05 eV on a centre and 1 point on a share nine times in ten, but another choice of orbitals often changes a share by 10 to 60% of itself, and typically moves a centre by 0.1 eV, or by 0.3 for an early metal's d and 0.7 for a metal's p."}, "notes": ["Our DFT code projects the states on free atoms' orbitals, made orthogonal by Löwdin's method, and our own script averages over energy, so counts and shares are approximate.", "A shell's centre is the mean energy of the middle 80% of its filled states, over all its element's atoms, and its marks are the means around their 10% and 90% points. Its count includes its share of the bonds, so a formally empty shell has one too.", "In our tests against measurement (in arXiv:1505.05245 and arXiv:2007.11150), r²SCAN put the d states of Zn and Cd 1.6 to 3.2 eV too high.", "Energies are from the Fermi level, and states are counted down to −12 eV, or −17 for Zn 3d, Ga 4s and Ga 4p. A shell may have gaps between its marks, so its centre is a mean and needn't be a level. Weight in a distant band can pull a mark far out, and the centre too.", "Densities of states are of both spins, and are converged to about 5%, except beside narrow peaks and in dips. Those at the Fermi level are averaged over about 0.1 eV, so beside a steep edge they take in its tail."], "caution": "Some of these results are doubtful; see the notes after them.", "values": {"filled_shells": {"Ag 4d": {"electrons_per_atom": 9.8, "centre_eV": -5.18, "lower_mark_eV": -6.5, "upper_mark_eV": -3.9}, "Zn 3d": {"electrons_per_atom": 10.0, "centre_eV": -7.69, "lower_mark_eV": -7.9, "upper_mark_eV": -6.9}, "Ga 4s": {"electrons_per_atom": 1.3, "centre_eV": -5.86, "lower_mark_eV": -10.0, "upper_mark_eV": -1.2}, "Ga 4p": {"electrons_per_atom": 2.2, "centre_eV": -4.09, "lower_mark_eV": -8.5, "upper_mark_eV": -0.7}}, "states_at_the_fermi_level_per_eV_per_atom": 0.25, "mean_states_per_eV_per_atom_in_ranges_from_the_fermi_level": {"−1.5 to 0 eV": 0.28, "−0.3 to 0 eV": 0.26, "0 to 0.3 eV": 0.26, "0 to 1.5 eV": 0.26}, "shares_at_the_fermi_level_percent": {"Ga 4p": 34, "Ga 4s": 11, "Ag 4d": 9, "the rest": 45}, "states_at_the_fermi_level_per_eV_per_atom_of_its_element": {"Ag 4d": 0.041, "Zn 3d": 0.004, "Ga 4s": 0.098, "Ga 4p": 0.3}}, "structure": {"cell": {"a": 2.87, "b": 4.766, "c": 17.269}, "sites": [["Ag", "4i", 0, 0, 0.1353], ["Ag", "4i", 0, 0, 0.4178], ["Zn", "2b", 0, 0.5, 0.5], ["Ga", "4j", 0.5, 0, 0.2765]], "relaxed_in": "r²SCAN", "starting_structure": "a calculated one from the Alexandria database"}, "ground_state": {"method": "r²SCAN", "program": "our DFT code", "energy_above_hull_meV_per_atom": 53, "magnetic_order": "none"}, "notes_on_the_results": {"notes": ["Within 1.5 eV of the Fermi level the density of states, per eV and atom and averaged over about 0.1 eV, is highest (0.30) at −1.25 eV. Within 1.5 eV of the Fermi level it is lowest (0.23) at +0.70 eV.", "The rest of the states lies in shells that aren't named, such as most elements' outer s, or in no orbital, as between the atoms. At the Fermi level it is so large that the named shells are a poor description. Most metals' empty p shells aren't projected on, so their neighbours' counts and shares take in part of that weight."]}, "run_times": {"this_property": ["Our DFT code, r²SCAN single point with density of states (7 atoms, 13×13×13 k-mesh, 23×23×23 k-mesh for the density of states): 55 s on 16 vCPUs (AMD EPYC)."]}}